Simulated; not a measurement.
{"material": "amorphous Hf₆₀Al₄₀ oxynitride with 41% N", "family": "amorphous high-κ oxides", "design": {"base": "Al", "second": "Hf", "second_percent": 60, "third": null, "third_percent": 0, "fourth": null, "fourth_percent": 0, "nitrogen": 41}, "nominal_atomic_percent": {"Al": 16.04, "Hf": 24.06, "N": 24.56, "O": 35.34}, "method": "One cell of this glass, which learned potentials quenched from the melt and DFT then relaxed. One cell's values scatter about the glass's. Springs kept the hot anions from pairing. So fast a quench leaves more disorder than a real glass has, and the composition may really crystallise or unmix. VASP then calculated the cells in r²SCAN+rVV10 at one k-point, without spin. A cell counts as relaxed if no force is over 0.15 eV/Å. A learned potential proposes how the ions follow a strain or a field, and directions in which it slides are pinned. That can leave one cell's modulus a fifth too high. The moduli are Voigt's averages, an upper bound. Neighbours are counted within 1.32 times the cation's usual distance to its three nearest anions, and their means are over the cations. The mean bond length averages each kind of bond's median. The formation energy is from the elements' crystals and molecules, whose runs had their own cutoff and k-meshes, with no correction. The electrons' responses are plain r²SCAN's. The spectrum is of independent electrons on a finer mesh, with the empty bands raised by HSE06's shift. Tauc's line is fitted where α is 30,000 to 200,000 per cm, and no gap is given where it ends well below the cells' lowest transitions. The index is at 633 nm, from ε∞ in a finite field, with that spectrum's dispersion.", "check_against_measurements": {"summary": "Against measurements on dense films and bulk glasses of oxides and oxynitrides, this method's mean error, and its root-mean-square error in a change, were: density 1% low and 5% (45 cases); Young's modulus 18% low and 21% (29 cases); index 1% high and 3% (34 cases); dielectric constant κ 3% low and 37% (76 cases); Tauc gap 13% low and 23% (31 cases, and 1 with no value). Over amorphous materials of all sorts, they were 1% high and 2% for 50 bond lengths, and 1% high and 13% for 53 coordination numbers. No formation energy or thermal conductivity was compared.", "properties": {"density": {"bar": "met", "least_change_taken_as_resolved": "12%"}, "Young's modulus": {"bar": "missed, with an error in a change of 21% (23% among films), against a bar of 11% and 64% for predicting no change", "least_change_taken_as_resolved": "26%"}, "refractive index": {"bar": "missed, with an error in a change of 4.1% among films, against a bar of 3.5% and 19% for predicting no change", "least_change_taken_as_resolved": "7%"}, "dielectric constant κ": {"bar": "missed, with an error in a change of 37% (45% among films), against a bar of 15% and 90% for predicting no change", "least_change_taken_as_resolved": "57%"}, "Tauc gap": {"bar": "missed, with an error in a change of 23%, against a bar of 9% and 39% for predicting no change", "least_change_taken_as_resolved": "26%"}, "mean bond length": {"bar": "missed, with an error in a change of 2.7% among films, against a bar of 2% and 22% for predicting no change", "least_change_taken_as_resolved": "4%"}, "mean coordination number": {"bar": "missed, with an error in a change of 13% (15% among films), against a bar of 10% and 69% for predicting no change", "least_change_taken_as_resolved": "17%"}}}, "atoms_in_the_cell": {"Al": 16, "Hf": 24, "N": 24, "O": 36}, "density_g_per_cm3": 7.808, "youngs_modulus_gpa": 169.715, "mean_coordination": 5.25, "mean_bond_length_angstrom": 2.034, "formation_energy_ev_per_atom": -2.711, "static_dielectric_constant": 18.539, "refractive_index": 2.227, "tauc_gap_ev": 3.947, "bulk_modulus_gpa": 140.588, "shear_modulus_gpa": 65.335, "electronic_dielectric_constant": 4.741, "hse06_gap_between_levels_at_gamma_ev": 3.992, "failures": [], "structure_from_the_learned_potential": {"cubic_cell_side_angstrom": 10.631, "positions_angstrom": {"Al": [[9.992, 8.144, 4.956], [0.963, 8.846, 0.694], [7.341, 2.195, 10.353], [1.336, 6.279, 5.443], [3.533, 1.621, 7.053], [9.677, 5.685, 3.186], [4.53, 3.427, 4.412], [9.768, 3.558, 9.052], [6.727, 7.44, 1.299], [8.47, 2.557, 5.366], [6.767, 4.529, 1.782], [3.882, 7.846, 0.644], [8.099, 0.77, 8.095], [2.532, 10.495, 9.582], [8.959, 2.765, 2.521], [0.306, 4.514, 1.243]], "Hf": [[7.056, 8.438, 7.3], [9.459, 5.649, 6.986], [2.899, 0.361, 1.967], [1.156, 3.155, 4.335], [10.622, 0.175, 3.68], [4.053, 2.339, 10.053], [3.442, 4.975, 2.067], [4.926, 0.308, 4.883], [1.848, 6.252, 9.406], [2.257, 9.056, 6.636], [8.864, 6.377, 10.188], [7.303, 8.808, 4.243], [8.748, 9.926, 1.328], [4.504, 6.438, 6.697], [6.21, 3.385, 7.14], [0.078, 1.335, 0.077], [2.5, 8.112, 3.555], [6.323, 1.456, 2.275], [5.68, 10.163, 10.16], [1.642, 3.86, 7.472], [0.346, 0.854, 6.746], [6.931, 5.524, 4.569], [10.44, 8.823, 8.64], [5.379, 5.129, 9.879]], "N": [[2.92, 7.338, 5.482], [2.094, 1.28, 0.194], [7.21, 0.43, 0.56], [0.312, 5.082, 8.621], [4.551, 3.915, 0.664], [3.257, 2.935, 8.34], [10.453, 3.915, 2.918], [3.462, 7.014, 2.242], [5.531, 8.495, 0.518], [7.96, 4.301, 5.99], [4.938, 2.186, 5.937], [6.905, 5.803, 0.423], [7.498, 2.958, 1.323], [6.028, 2.733, 9.191], [10.274, 9.904, 10.489], [2.711, 9.212, 0.264], [2.889, 4.064, 3.792], [0.776, 9.672, 5.343], [0.6, 4.645, 5.803], [8.745, 7.446, 8.347], [1.446, 10.379, 8.123], [9.154, 9.286, 3.352], [10.092, 1.71, 5.015], [9.802, 1.129, 1.887]], "O": [[5.131, 7.952, 7.801], [5.178, 4.771, 5.55], [6.964, 10.117, 8.523], [4.686, 0.837, 0.982], [0.156, 2.463, 8.068], [4.141, 0.384, 9.022], [7.679, 1.83, 6.795], [1.237, 9.435, 2.38], [1.974, 2.129, 6.152], [9.847, 5.903, 1.357], [8.782, 1.881, 9.376], [6.411, 10.383, 3.327], [2.839, 5.584, 7.658], [4.645, 1.824, 3.382], [5.707, 5.241, 7.927], [8.529, 8.736, 5.872], [7.714, 2.228, 3.785], [10.319, 3.365, 0.088], [3.564, 10.544, 6.346], [1.859, 5.069, 0.715], [0.112, 7.24, 6.395], [5.556, 4.511, 3.128], [8.952, 6.535, 4.637], [9.477, 10.433, 7.683], [8.288, 8.046, 0.675], [1.692, 7.908, 8.278], [6.405, 7.123, 5.721], [6.225, 9.748, 5.791], [0.672, 6.954, 3.845], [3.819, 6.45, 10.102], [0.34, 7.454, 10.323], [1.702, 1.343, 3.251], [3.647, 9.825, 3.583], [8.044, 4.919, 2.973], [8.469, 4.733, 8.824], [6.692, 7.284, 3.06]]}}, "structure_relaxed_by_dft": {"cubic_cell_side_angstrom": 10.617, "positions_angstrom": {"Al": [[9.977, 8.16, 4.961], [0.966, 8.834, 0.679], [7.335, 2.192, 10.336], [1.323, 6.308, 5.483], [3.519, 1.659, 6.986], [9.681, 5.689, 3.22], [4.51, 3.422, 4.384], [9.749, 3.566, 9.053], [6.752, 7.404, 1.301], [8.426, 2.529, 5.359], [6.799, 4.518, 1.812], [3.905, 7.796, 0.623], [8.09, 0.761, 8.087], [2.544, 10.447, 9.567], [8.962, 2.733, 2.512], [0.3, 4.505, 1.255]], "Hf": [[7.025, 8.442, 7.299], [9.42, 5.654, 6.952], [2.937, 0.414, 2.025], [1.145, 3.172, 4.338], [10.615, 0.174, 3.678], [4.001, 2.314, 10.029], [3.439, 4.963, 2.036], [4.93, 0.31, 4.86], [1.877, 6.265, 9.414], [2.277, 9.064, 6.633], [8.9, 6.351, 10.169], [7.293, 8.808, 4.25], [8.731, 9.903, 1.317], [4.496, 6.443, 6.684], [6.192, 3.402, 7.123], [0.067, 1.324, 0.04], [2.49, 8.097, 3.53], [6.298, 1.474, 2.248], [5.663, 10.128, 10.155], [1.627, 3.89, 7.477], [0.338, 0.872, 6.747], [6.908, 5.52, 4.572], [10.426, 8.781, 8.587], [5.449, 5.019, 9.87]], "N": [[2.91, 7.339, 5.471], [2.101, 1.245, 0.208], [7.195, 0.442, 0.555], [0.295, 5.097, 8.655], [4.545, 3.855, 0.68], [3.269, 2.939, 8.293], [10.431, 3.905, 2.921], [3.482, 7.0, 2.24], [5.556, 8.46, 0.522], [7.922, 4.277, 5.986], [4.932, 2.205, 5.871], [6.926, 5.768, 0.441], [7.52, 2.957, 1.318], [6.023, 2.793, 9.192], [10.259, 9.885, 10.465], [2.714, 9.122, 0.206], [2.875, 4.078, 3.771], [0.777, 9.678, 5.342], [0.573, 4.669, 5.815], [8.725, 7.428, 8.326], [1.466, 10.38, 8.093], [9.147, 9.255, 3.346], [10.068, 1.711, 5.005], [9.787, 1.109, 1.869]], "O": [[5.079, 7.984, 7.786], [5.149, 4.773, 5.537], [6.956, 10.106, 8.524], [4.691, 0.822, 0.962], [0.154, 2.474, 8.074], [4.145, 0.375, 9.017], [7.638, 1.809, 6.792], [1.258, 9.437, 2.365], [1.955, 2.167, 6.139], [9.848, 5.908, 1.378], [8.769, 1.872, 9.359], [6.425, 10.399, 3.326], [2.823, 5.588, 7.643], [4.554, 1.785, 3.321], [5.685, 5.25, 7.911], [8.512, 8.745, 5.88], [7.687, 2.222, 3.77], [10.294, 3.356, 0.106], [3.563, 10.575, 6.313], [1.851, 5.049, 0.711], [0.104, 7.285, 6.427], [5.561, 4.458, 3.128], [8.945, 6.496, 4.718], [9.481, 10.427, 7.694], [8.297, 8.021, 0.654], [1.708, 7.901, 8.264], [6.385, 7.125, 5.725], [6.204, 9.734, 5.789], [0.64, 6.962, 3.869], [3.862, 6.365, 10.102], [0.32, 7.445, 10.286], [1.693, 1.367, 3.272], [3.651, 9.793, 3.578], [8.046, 4.937, 2.999], [8.437, 4.718, 8.784], [6.706, 7.274, 3.066]]}}, "run_times": ["melt and quench on the learned potential PET-MAD-S 1.6 (with VASP's single points, to correct its pressure), 6 runs (97 to 102 atoms): 3,727 to 9,077 s each on 4 vCPUs (AMD EPYC, Intel Xeon).", "r²SCAN+rVV10 relaxation in VASP, 6 runs (97 to 102 atoms): 206 to 553 s each on 16 vCPUs (AMD EPYC, Intel Xeon).", "r²SCAN response to a field in VASP, 4 runs (97 to 102 atoms): 1,085 to 1,887 s each on 16 vCPUs (AMD EPYC).", "r²SCAN+rVV10 force constants in VASP, 4 runs (97 to 102 atoms): 573 to 1,313 s each on 16 vCPUs (AMD EPYC, Intel Xeon).", "r²SCAN+rVV10 elastic constants in VASP, 6 runs (97 to 102 atoms): 691 to 1,344 s each on 16 vCPUs (AMD EPYC, Intel Xeon).", "HSE06 levels in VASP, 4 runs (97 to 102 atoms): 192 to 241 s each on 16 vCPUs (AMD EPYC, Intel Xeon).", "r²SCAN optical spectrum in VASP, 4 runs (97 to 102 atoms): 627 to 739 s each on 16 vCPUs (AMD EPYC)."]}